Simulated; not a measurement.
{"formula": "CdSiAsP", "space_group": "I2_12_12_1", "property": "vacancy", "of": {"defect": "As vacancy", "charge": 0}, "method": {"name": "r²SCAN supercell, relaxed in a fixed cell", "program": "dft", "known_error": "In 25 pure metals the vacancy's energy was 0.3 eV from the measured one on average and up to 1.1 eV off, and five vacancies other than O's in compounds with a gap were 0.2 to 1.1 eV too low; no alloy or metallic compound was checked, and of magnetic compounds only two oxides, whose O vacancies were 0.3 and 0.9 eV too high."}, "notes": ["It is in a supercell of 64 atoms that repeats every 11.7 Å.", "In the compound the chemical potential of As is at most its element's, and wherever it is lower, the vacancy costs less by as much.", "Only the neutral defect was calculated, though in a crystal with a gap a charged one may cost less.", "The remaining notes are on the crystal's structure and ground state.", "The gap in r²SCAN is typically 20 to 30% too narrow, by our tests."], "caution": "Some of these results are doubtful; see the notes after them.", "values": {"formation_energy_with_its_atom_put_in_its_element_eV": 2.81, "the_same_with_no_atom_moved_eV": 3.27, "element_as": "black As (space group Cmce, not its usual form)", "change_of_net_moment_muB": 1.0}, "structure": {"cell": {"a": 5.766, "b": 5.846, "c": 10.705}, "sites": [["Cd", "4c", 0, 0.25, 0.1173], ["Si", "4c", 0, 0.25, 0.6208], ["As", "4a", 0.2884, 0, 0.25], ["P", "4b", 0.25, 0.5485, 0]], "relaxed_in": "r²SCAN", "starting_structure": "a calculated one, made by putting other elements into a structure from the Materials Project or the Crystallography Open Database and relaxing it with the learned potential PET-OMat"}, "ground_state": {"method": "r²SCAN", "program": "dft", "energy_above_hull_meV_per_atom": 6, "magnetic_order": "none"}, "notes_on_the_results": {"notes": ["The energy with no atom moved is rough, since it adds the gain by relaxing as found on the relaxation's coarser k-points.", "Relaxing moves the nearest atoms: 2 Si by 0.10 Å inwards on average; 2 Cd by between 1.07 Å inwards and 0.17 Å outwards. The distances that shorten by 0.4 Å or more, to under 3.6 Å, are 1 Cd–Si from 4.11 to 2.90 Å, 1 Cd–Si from 4.02 to 3.13 Å and 1 Cd–Cd from 4.08 to 3.55 Å.", "The crystal's gap in r²SCAN is 1.49 eV, and the vacancy leaves 1.0 empty states in it, about 0.6 eV above the valence band. Its filled levels lie up to about 0.2 eV above the valence band, so any electrons that it frees lie there or lower.", "The final run's finer k-points raised the vacancy's energy by 0.09 eV, which is included. A learned potential (PET-OMat) gave DFT its first guess. It also pushed the atoms around this vacancy to look for other minima, and the lowest that it reached in that way led DFT to the form that counts. Such a search can miss a still lower one. Also relaxed: the same site from its first guess, 0.09 eV higher (its largest move is Cd's 0.51 Å and its shortest new contact is Cd–Cd at 3.27 Å)."]}, "run_times": {"this_property": ["The learned potential PET-OMat, relaxations of a supercell with a vacancy (63 atoms, 1 defect position): 42 s on 16 vCPUs (Intel Xeon).", "r²SCAN relaxation in a fixed cell, 7 runs (4 k-points): from 37 s (63 atoms, 5 steps) to 1.8 min (63 atoms, spin-polarised, 6 steps) on 16 vCPUs (Intel Xeon), summing to 8.3 min.", "r²SCAN single point, 9 runs (63 atoms, spin-polarised): from 18 s (4 k-points) to 3.8 min (3×3×3 k-mesh) on 16 vCPUs, summing to 12 min.", "r²SCAN single point, 2 runs (8 atoms): 18 s (32 k-points) and 48 s (216 k-points) on 4 vCPUs (Intel Xeon).", "Together these used 5.7 vCPU-hours.", "Its runs, timed or not, include those on the perfect crystal, but not any shared ones behind its element's energy."]}}